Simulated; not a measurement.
{"formula": "Fr3Mn2Cl8", "space_group": "C2/m", "property": "plasma frequency and Fermi velocity", "method": {"name": "r²SCAN+U+rVV10 (U = 1.7 eV on Mn)", "program": "The DFT code and BoltzTraP2 26.3.1", "known_error": "In our tests on 28 metals, its plasma frequencies missed the measured ones by 13% in the median and were mostly too high, most of all in the magnets Fe and FeSn, at 1.7 and 2.6 times the measured."}, "notes": ["BoltzTraP2 interpolated the bands from 371 irreducible k-points. The sums over the Fermi surface are at 300 K, without spin–orbit coupling. The plasma frequency is Drude's, unscreened. All electrons are taken to have one mean free path λ, which isn't calculated. Correlations that make electrons heavier are left out.", "These figures depend on the U, and this method can leave a real Mott insulator metallic.", "These are the figures of the magnetic order that is given, and can change much with that order.", "The remaining notes are on the crystal's structure and ground state.", "Nearly all the compounds of Fr from which the hull is built are copies of like elements' compounds, so a missing competing phase is likelier than usual.", "r²SCAN+U+rVV10 can choose the wrong magnetic order, or give one to a crystal that really has none."], "caution": "The crystal's structure or ground state is in some doubt; see the notes after the results.", "structure": {"cell": {"a": 12.249, "b": 7.388, "c": 10.65, "beta": 115.9}, "sites": [["Fr", "2a", 0, 0, 0], ["Fr", "4i", 0.2065, 0, 0.6214], ["Mn", "4i", 0.406, 0, 0.2228], ["Cl", "4i", 0.2792, 0, 0.3291], ["Cl", "4i", 0.3319, 0, 0.9842], ["Cl", "8j", 0.0163, 0.2374, 0.3005]], "relaxed_in": "r²SCAN+U+rVV10 (U = 1.7 eV on Mn)", "starting_structure": "a guess, made by putting other elements into another crystal's structure, with its cell estimated from like compounds, by learned potentials and a fit to DFT's volumes"}, "values": {"plasma_frequency_eV": 0.79, "rms_fermi_velocity_1e5_m_per_s": 1.25, "resistivity_times_mean_free_path_1e-16_ohm_m2": 106, "lowest_plasma_frequency_eV": 0.25, "highest_plasma_frequency_eV": 1.12, "resistivity_times_mean_free_path_along_best_axis_1e-16_ohm_m2": 59.1, "resistivity_times_mean_free_path_along_worst_axis_1e-16_ohm_m2": null, "spin_polarisation_of_current_percent": 100}, "ground_state": {"method": "r²SCAN+U+rVV10", "program": "dft", "energy_above_hull_meV_per_atom": 82, "magnetic_order": "ferromagnetic", "kind_of_order_is_decided_in_this_method": false}, "notes_on_the_results": {"notes": ["The plasma frequency is 1.12 eV along a, 0.75 along b and 0.25 normal to the ab plane, with a root mean square of 0.79.", "The resistivity times λ is 59.1 × 10⁻¹⁶ Ω m² along a, 96.9 along b and 1000 normal to the ab plane, with a harmonic mean of 106. A product of over 999 isn't given as a value, since it is only rough, and the k-mesh's noise can make it far too low.", "The mean plasma frequency is 0.79 eV for the majority spin and 0.00 eV for the minority spin, which add in squares. In these sums the two spins have 0.51 and 0.00 states per eV and atom. With one relaxation time, the current's spin polarisation is 100%, in favour of the majority spin.", "The remaining notes are on the crystal's structure and ground state.", "The crystal's relaxation began in space group R-3m with 13 atoms in the primitive cell, and didn't keep that symmetry.", "The magnetic order is undecided, since the lowest states are too close to rank with confidence.", "The crystal comes out as a metal with its U, which suits insulators: a U favours moments, and an order of charges or orbitals that would open a gap can be missed."]}, "run_times": {"this_property": ["r²SCAN+U+rVV10 single point with band energies, 5 runs (13 atoms, 216 k-points, spin-polarised): from 2.5 min (bands at 140 k-points) to 9.2 min (bands at 371 k-points) on 16 vCPUs (Intel Xeon), summing to 24 min.", "BoltzTraP2, band interpolation and Boltzmann transport, 3 runs (13 atoms, 5 bands): from 2 s (60 irreducible k-points) to 2 s (371 irreducible k-points) on 4 vCPUs, summing to 6 s.", "Together these used 6.5 vCPU-hours."]}}